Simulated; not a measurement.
{"formula": "ScZrMnSi2", "space_group": "C2/m", "property": "magnetic ordering temperature, exchange couplings and magnons", "method": {"name": "r²SCAN linear response, with a classical Monte Carlo", "program": "The DFT code and UppASD 6.0.2"}, "notes": ["These values belong to the calculated collinear order, which may well not be the real one, and another order would have others.", "The spins are turned slightly, with all the electrons free to relax, and the energy is mapped on E = −Σ J e·e over pairs of unit vectors, so a positive J favours parallel spins.", "The Curie–Weiss temperature is much rougher than an ordering temperature, and can have the wrong sign where couplings compete.", "A coupling's neighbours are the number of such pairs that an atom of its first site has, on average.", "The remaining notes are on the crystal's structure and ground state.", "r²SCAN can give a metal moments that are too large, or that the real one lacks, and can choose the wrong order."], "caution": "Some of these results are doubtful; see the notes after them.", "structure": {"cell": {"a": 10.169, "b": 3.93, "c": 9.555, "beta": 118.01}, "sites": [["Sc", "4i", 0.0093, 0, 0.1787], ["Zr", "4i", 0.1883, 0, 0.6063], ["Mn", "4i", 0.2793, 0, 0.1327], ["Si", "4i", 0.3666, 0, 0.9347], ["Si", "4i", 0.4816, 0, 0.6169]], "relaxed_in": "r²SCAN", "starting_structure": "a calculated one from the Open Quantum Materials Database"}, "values": {"neel_temperature_K": 520, "mean_field_temperature_K": 738, "curie_weiss_temperature_K": 499, "model_keeps_the_order": true, "magnon_bandwidth_meV": 202, "fastest_magnon_speed_km_per_s": 23, "mean_spins_with_what_they_induce_μB": {"Mn": 2.86}, "chief_couplings": [{"pair": "Mn–Mn", "distance_Å": 3.04, "neighbours": 2, "spins": "opposed", "J_meV": -13.5}, {"pair": "Mn–Mn", "distance_Å": 3.93, "neighbours": 2, "spins": "parallel", "J_meV": 39.7}, {"pair": "Mn–Mn", "distance_Å": 5.45, "neighbours": 4, "spins": "parallel", "J_meV": 16.9}, {"pair": "Mn–Mn", "distance_Å": 6.11, "neighbours": 1, "spins": "opposed", "J_meV": -10.8}, {"pair": "Mn–Mn", "distance_Å": 6.31, "neighbours": 1, "spins": "opposed", "J_meV": -24.3}, {"pair": "Mn–Mn", "distance_Å": 6.33, "neighbours": 2, "spins": "opposed", "J_meV": 8.3}, {"pair": "Mn–Mn", "distance_Å": 6.37, "neighbours": 2, "spins": "opposed", "J_meV": -7.2}]}, "ground_state": {"method": "r²SCAN", "program": "dft", "energy_above_hull_meV_per_atom": 20, "magnetic_order": "antiferromagnetic"}, "notes_on_the_results": {"notes": ["With all its spins parallel, the crystal lies 100 meV per spin above this order in r²SCAN, which is far more than in the model. So its spins don't follow the model, and none of these values can be relied on.", "In this calculation it is a metal. The moment on Zr (0.21 μB) counts as induced, and not as a spin. Induced moments are by Hirshfeld's partitioning.", "All of one atom's couplings add up to: Mn +191 meV. In such a sum each counts as positive where it favours this order. The model fades them out between 12 and 24 Å, and each sum is of the faded ones, though the chief couplings are given whole. In the model, parallel spins lie 31 meV per spin above this order, with the structure held.", "In the model this order is stable against every small turn, so no spiral, canting or other order lies lower.", "Couplings that oppose this order cancel 32% of those that favour it. The Monte Carlo's figure is sensitive to errors in that share.", "The magnons are from linear spin-wave theory without anisotropy. The long waves' speed in the slowest direction couldn't be settled. The higher magnons would be broadened by the electrons' spin flips.", "The response is on a k-mesh of 540 points, with a smearing of 0.1 eV.", "A metal's distant couplings converge slowly. In our test on 142 metals of up to 16 atoms, by the force theorem, a k-mesh 1.5 times as fine, with the couplings faded out by 36 Å, changed the mean-field temperature by a median 1%. It changed those stiffnesses and magnon speeds that we would give as values by a median 3%, and one in ten by over 14%, and it reversed the order's stability against small turns in 9 of the metals."]}, "run_times": {"this_property": ["r²SCAN single point (10 atoms, 98 k-points, spin-polarised, light settings): 19 s on 4 vCPUs (AMD EPYC).", "r²SCAN single point with exchange couplings (10 atoms, 540 k-points, spin-polarised): 10 min on 16 vCPUs (Intel Xeon).", "UppASD, classical Heisenberg Monte Carlo temperature scan with the model's ground state and spin waves (2 spins and 687 couplings per cell, supercells of some thousands of spins): 5.6 min on 2 vCPUs (Intel Xeon).", "Together these used 2.9 vCPU-hours."]}}